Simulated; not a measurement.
{"formula": "YMg2Au4Sn", "space_group": "R-3m", "property": "Mössbauer parameters", "of": {"nucleus": "197Au"}, "method": {"name": "r²SCAN", "program": "dft", "known_error": "Those of linear gold(I) were 11 to 38% too small, and those of square-planar gold(III) up to 1.9 mm/s off, most of all where the measured one is near zero."}, "notes": ["Spin–orbit coupling is left out, which can move the gradients at and beside Au and Sn. In our tests it moved some heavy elements' by next to nothing, and Bi's in Bi₂Se₃ by over half.", "The line was fitted to shifts from −1.47 to +2.45 mm/s, so one outside that range may be further off."], "caution": "Some of these results are doubtful; see the notes after them.", "values": {"sites": {"Au1": {"isomer_shift_mm_per_s": null, "quadrupole_splitting_mm_per_s": 0.26, "Vzz_1e21_V_per_m2": 2.42, "asymmetry": 0, "Vzz_axis": "along c"}, "Au2": {"isomer_shift_mm_per_s": null, "quadrupole_splitting_mm_per_s": -0.28, "Vzz_1e21_V_per_m2": -2.66, "asymmetry": 0, "Vzz_axis": "along c (towards a neighbouring Sn)"}}}, "structure": {"cell": {"a": 4.597, "c": 26.674}, "sites": [["Y", "3a", 0, 0, 0], ["Mg", "6c", 0, 0, 0.2464], ["Au", "6c", 0, 0, 0.1165], ["Au", "6c", 0, 0, 0.3877], ["Sn", "3b", 0, 0, 0.5]], "relaxed_in": "r²SCAN", "starting_structure": "a calculated one from the Alexandria database"}, "ground_state": {"method": "r²SCAN", "program": "dft", "energy_above_hull_meV_per_atom": 128, "magnetic_order": "none"}, "notes_on_the_results": {"notes": ["The parameters are for atoms at rest. Velocities are for the γ ray of 77.3 keV. The splitting has the sign of eQVzz, for the ground level's tabulated quadrupole moment Q of +547 mb (Stone, IAEA, INDC(NDS)-0833, 2021). A site's number counts its element's sites in the structure's order.", "At Au1 the isomer shift comes out as +4.18 mm/s.", "At Au1, a coarser mesh of k-points changes the quadrupole splitting by 0.02 mm/s.", "At Au2 the isomer shift comes out as +6.03 mm/s.", "By Löwdin's projections in the DFT code, Au1's d orbitals hold 9.74 electrons, and dxy + dx²−y² − (dxz + dyz)/2 − dz² is 0.00, with z along the axis of Vzz; Au2's d orbitals hold 9.71 electrons, and dxy + dx²−y² − (dxz + dyz)/2 − dz² is +0.01, with z along the axis of Vzz. These counts move charge from anions to cations, so they compare only between sites with like neighbours, and to about 0.03 electron. A positive imbalance makes Vzz more positive, but uneven p orbitals, which aren't counted, often outweigh it.", "The isomer shift is against a source in Pt, from the density at the nucleus by a straight line that is fitted to the measured shifts of 12 sites. It misses those by nearly a fifth of their range, so the shift isn't given as a value."]}, "run_times": {"this_property": ["r²SCAN single point with electric field gradients (8 atoms, 2,700 k-points): 57 s on 4 vCPUs (Intel Xeon).", "r²SCAN single point with electric field gradients on a coarser k-mesh as a check (8 atoms, 1,372 k-points): 35 s on 4 vCPUs (Intel Xeon).", "r²SCAN single point (8 atoms, 578 k-points): 36 s on 4 vCPUs (Intel Xeon).", "Together these used 8.5 vCPU-minutes."]}}